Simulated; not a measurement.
{"formula": "KLiPuBr6", "space_group": "P-31c", "property": "magnetic ground state among collinear orders", "method": {"name": "r²SCAN+rVV10", "program": "dft", "known_error": "On compounds of Ce, Yb and the actinides in our tests, it told rightly whether a magnet has a net moment or is an antiferromagnet in 29 of 41, and gave moments to 30 of 43 that have no magnetic order."}, "notes": ["The moments are spins alone, and a site's is that within a sphere whose radius is about 0.4 of its atom's shortest bond.", "The values with spin–orbit coupling rest on a further run, with no atom moved and the spins started along c. All the others leave it out. A small change in an actinide's spin doesn't show that the coupling matters little.", "A partly filled 5f shell has several states in r²SCAN, and a calculation can end in one that is up to 0.1 eV per atom above the lowest, with another gap and another ranking of the magnetic orders.", "The moments on plutonium are the spins alone, without the orbital moment, which opposes the spin and is usually as large or larger. The real moments on plutonium, and their order, may be quite different, or they may vanish.", "r²SCAN puts the filled 5f levels of plutonium too high and the empty ones too low, so the real gap may be much wider than r²SCAN's, as it was by 1.5 to 2 eV in our tests of three dioxides."], "caution": "Some of these results are doubtful; see the notes after them.", "structure": {"cell": {"a": 7.09, "c": 13.798}, "sites": [["K", "2b", 0, 0, 0], ["Li", "2c", "1/3", "2/3", 0.25], ["Pu", "2d", "2/3", "1/3", 0.25], ["Br", "12i", -0.003, 0.366, 0.6361]], "relaxed_in": "r²SCAN+rVV10", "starting_structure": "a calculated one from the Alexandria database"}, "values": {"magnetic_order": "ferromagnetic", "kind_of_order_is_decided_in_this_method": false, "net_moment_μB_per_formula_unit": 4.0, "magnetisation_T": 0.16, "site_moments_μB": {"Pu": 4.01, "Br": -0.04}, "with_spin_orbit": {"sizes_of_spin_moments_μB": {"Pu": 3.81}, "net_spin_moment_μB_per_formula_unit": 3.87}, "without_it_on_the_same_k_points": {"sizes_of_spin_moments_μB": {"Pu": 4.01}, "net_spin_moment_μB_per_formula_unit": 4.0}, "list_of_orders_from_another_structure_or_filling": [{"order": "spins opposed in 2/3 of the Pu–Pu pairs at 7.10 Å and 2/3 at 8.01 Å", "energy_meV_per_magnetic_atom": -208}, {"order": "spins opposed in 2/3 of the Pu–Pu pairs at 7.10 Å and half at 8.01 Å", "energy_meV_per_magnetic_atom": -204}, {"order": "spins opposed in 2/3 of the Pu–Pu pairs at 7.10 Å and 1/3 at 8.01 Å", "energy_meV_per_magnetic_atom": -0.4}, {"order": "spins opposed in none of the Pu–Pu pairs at 7.10 Å and all at 8.01 Å", "energy_meV_per_magnetic_atom": -0.1}, {"order": "parallel spins", "energy_meV_per_magnetic_atom": 0}]}, "ground_state": {"method": "r²SCAN+rVV10", "program": "dft", "energy_above_hull_meV_per_atom": 25}, "notes_on_the_results": {"notes": ["A run with spin–orbit coupling can settle in several states, so it was started both afresh and from the saved density of a run without the coupling. The two ended 1 meV per Pu atom apart, which is too close to rank. The values with the coupling are those of the start from the density, and the fresh start had a gap of 1.05 eV. These starts can't rule out a still lower state. Each run that read the density was on the DFT code, and its time includes a repeat of the run that saved it.", "By their coarse meshes of k-points, the list's energies can be several meV off.", "The magnetic order is undecided, since the lowest states are too close to rank with confidence. One of them has opposed spins and no net moment, and the values are for another.", "This is the lowest state found from six collinear starts. The list's distances and energies, per Pu, are from rougher runs with fewer k-points, on the structure to which parallel spins first relaxed. With the two compared states relaxed and with the full k-points, the best other state (spins opposed in none of the pairs at 7.10 Å and all at 8.01 Å) lies within 0.1 meV per Pu of it. The list leaves out further states, from 0.0 up.", "Parallel spins gain 221 meV per Pu by a distortion that changes the crystal's symmetry, to which an opposed order led, and the comparison allows for that. Much of that gain may come from another filling of the f orbitals, and not from the atoms' moves.", "A distortion to a lower symmetry strains the crystal by up to 1.1% and shifts atoms by up to 0.05 Å, which is averaged out in the structure that is given.", "The list is from before parallel spins gained 221 meV per Pu, so its differences hold much of that gain, and aren't couplings of the spins."]}}